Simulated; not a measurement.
{"formula": "C10H10ClNO3", "space_group": "P-1", "property": "effective masses", "method": {"name": "r²SCAN+rVV10 without spin–orbit coupling or phonons, as the bare bands' conductivity masses, averaged over each edge's carriers at 300 K", "program": "The DFT code and BoltzTraP2 26.3.1"}, "notes": ["A carrier's mass is the harmonic mean over directions.", "The distance to the next band is the least at one k-point, among the states within 0.1 eV of the edge.", "Values are capped at 50 mₑ. A heavier mass is only rough, and the interpolation's noise can make it far too light.", "Coordinates of k are in the reciprocal axes of the conventional cell.", "The remaining notes are on the crystal's structure and ground state.", "In a crystal of molecules, the gap in r²SCAN+rVV10 was typically 35 to 45% narrower than by G₀W₀ in our tests."], "caution": "Some of these results are doubtful; see the notes after them.", "structure": {"cell": {"a": 4.294, "b": 10.169, "c": 11.24, "alpha": 80.27, "beta": 82.7, "gamma": 86.47}, "sites": [["C", "2i", 0.0389, 0.0292, 0.3056], ["C", "2i", 0.089, 0.1802, 0.8065], ["C", "2i", 0.1233, 0.9153, 0.1319], ["C", "2i", 0.1648, 0.0647, 0.6326], ["C", "2i", 0.1857, 0.019, 0.1879], ["C", "2i", 0.2354, 0.1738, 0.6864], ["C", "2i", 0.3561, 0.3749, 0.8136], ["C", "2i", 0.3998, 0.7161, 0.4971], ["C", "2i", 0.4451, 0.2757, 0.6317], ["C", "2i", 0.5063, 0.3732, 0.6965], ["H", "2i", 0.0295, 0.2886, 0.9481], ["H", "2i", 0.043, 0.6422, 0.7951], ["H", "2i", 0.0882, 0.113, 0.3472], ["H", "2i", 0.0559, 0.6376, 0.6078], ["H", "2i", 0.2307, 0.9044, 0.0412], ["H", "2i", 0.2954, 0.343, 0.2392], ["H", "2i", 0.2759, 0.0563, 0.5424], ["H", "2i", 0.3476, 0.0946, 0.1424], ["H", "2i", 0.3924, 0.45, 0.8678], ["H", "2i", 0.3299, 0.5503, 0.3427], ["O", "2i", 0.0908, 0.3851, 0.2608], ["O", "2i", 0.1551, 0.6402, 0.5192], ["O", "2i", 0.4967, 0.7711, 0.5725], ["N", "2i", 0.1558, 0.2818, 0.8633], ["Cl", "2i", 0.3224, 0.6936, 0.9151]], "relaxed_in": "r²SCAN+rVV10", "starting_structure": "a measured one from the Crystallography Open Database"}, "values": {"electron_mass_mₑ": 6.8, "electron_masses_by_direction_mₑ": {"at 3° from a": 2.6, "at 3° from [01−1]": 17, "at 11° from [011]": "over 50"}, "electron_density_of_states_mass_mₑ": 7.3, "effective_density_of_conduction_states_at_300_K_per_cm3": 4.9e+20, "conduction_bottom_at": "zone-boundary point k = (0, 0.5, 0.5)", "distance_to_the_next_conduction_band_eV": 0.0, "hole_mass_mₑ": 9.2, "hole_masses_by_direction_mₑ": {"at 5° from the normal to the ac plane": 5.5, "at 10° from a": 11, "at 10° from the normal to the ab plane": 20}, "hole_density_of_states_mass_mₑ": 9.0, "effective_density_of_valence_states_at_300_K_per_cm3": 6.7e+20, "valence_top_at": "near k = (0.43, 0.08, −0.33)", "distance_to_the_next_valence_band_eV": 0.01}, "ground_state": {"method": "r²SCAN+rVV10", "program": "dft", "energy_above_hull_meV_per_atom": 187, "magnetic_order": "none"}, "notes_on_the_results": {"notes": ["Electrons, whose edge lies at the zone-boundary point k = (0, 0.5, 0.5): 2.65 mₑ at 3° from a, 17.4 at 3° from [01−1] and 140 at 11° from [011], with a harmonic mean of 6.79. Their density-of-states mass, with all bands and valleys, is 7.30 mₑ. At the edge's own wavevector, the next band lies 0.07 eV higher. Among the states within 0.1 eV of the edge, that vertical distance falls to zero.", "HSE06 puts the valence top at zone-boundary point k = (0, 0.5, 0), so the holes' masses may differ from these.", "The remaining notes are on the crystal's structure and ground state.", "Its volume ends 8% smaller than in the measured structure from which it began. The calculation leaves out thermal and zero-point expansion."], "on_the_method": {"known_error": "We have no test on crystals of molecules or on bands as narrow as its electrons' and holes', whose masses depend strongly on the functional, and whose real carriers often hop as small polarons."}}, "run_times": {"this_property": ["r²SCAN+rVV10 single point with band energies, 6 runs (50 atoms, 20 k-points): from 6 s (bands at 32 k-points) to 61 s (bands at 320 k-points) on 16 vCPUs, summing to 2.4 min.", "BoltzTraP2, band interpolation and Boltzmann transport (50 atoms, 10 bands, 347 irreducible k-points): 10 s on 4 vCPUs (AMD EPYC).", "Together these used 38 vCPU-minutes."]}}